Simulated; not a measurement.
{"formula": "Ba2SbAt", "space_group": "R-3m", "property": "effective masses", "method": {"name": "r²SCAN+rVV10 without spin–orbit coupling or phonons, as the bare bands' conductivity masses, averaged over each edge's carriers at 300 K", "program": "The DFT code and BoltzTraP2 26.3.1", "known_error": "Without spin–orbit coupling, masses in compounds of Tl, Pb, Bi, Po or At can be far off, and in our tests on two lead chalcogenides were about four times the measured ones or more."}, "notes": ["A carrier's mass is the harmonic mean over directions.", "The distance to the next band is the least at one k-point, among the states within 0.1 eV of the edge.", "Spin–orbit coupling on its heavy atoms can change the masses markedly.", "Spin–orbit coupling splits a degenerate valence top, and can make the holes' density-of-states mass lighter.", "Coordinates of k are in the reciprocal axes of the conventional cell.", "The remaining notes are on the crystal's structure and ground state.", "Nearly all the compounds of At from which the hull is built are copies of like elements' compounds, so a missing competing phase is likelier than usual.", "Spin–orbit coupling, left out unless a result names it, is strong in At. In our r²SCAN tests it raised four astatides' formation energies by 0.2 eV per At atom, lowered KAtF₄'s by as much, and narrowed the astatides' gaps by up to 0.9 eV.", "The gap in r²SCAN+rVV10 is typically 20 to 30% too narrow, by our tests.", "With spin–orbit coupling a gap in r²SCAN+rVV10 is usually too narrow, so it needn't be nearer the real one than the gap without."], "structure": {"cell": {"a": 5.073, "c": 25.072}, "sites": [["Ba", "6c", 0, 0, 0.2623], ["Sb", "3a", 0, 0, 0], ["At", "3b", 0, 0, 0.5]], "relaxed_in": "r²SCAN+rVV10", "starting_structure": "a guess, made by putting other elements into another crystal's structure, with its cell estimated from like compounds, by learned potentials and a fit to DFT's volumes"}, "values": {"electron_mass_mₑ": 0.41, "electron_masses_by_direction_mₑ": {"in the ab plane": 0.41, "along c": 0.42}, "electron_density_of_states_mass_mₑ": 1.0, "effective_density_of_conduction_states_at_300_K_per_cm3": 2.6e+19, "conduction_bottom_at": "zone-boundary point k = (0, 0.5, 1)", "distance_to_the_next_conduction_band_eV": 1.48, "hole_mass_mₑ": 2.3, "hole_masses_by_direction_mₑ": {"in the ab plane": 1.9, "along c": 3.7}, "hole_density_of_states_mass_mₑ": 6.1, "effective_density_of_valence_states_at_300_K_per_cm3": 3.8e+20, "valence_top_at": "Γ", "distance_to_the_next_valence_band_eV": 0.0}, "ground_state": {"method": "r²SCAN+rVV10", "program": "dft", "energy_above_hull_meV_per_atom": 0, "magnetic_order": "none"}, "notes_on_the_results": {"notes": ["Two bands meet at the valence top, to within 5 meV."]}, "run_times": {"this_property": ["r²SCAN+rVV10 single point with band energies, 2 runs (4 atoms, 49 k-points): 12 s (bands at 35 k-points) and 27 s (bands at 203 k-points) on 4 vCPUs (Intel Xeon).", "r²SCAN+rVV10 single point with band energies, 4 runs (4 atoms, 49 k-points): from 9 s (bands at 253 k-points) to 15 s (bands at 320 k-points) on 16 vCPUs (Intel Xeon), summing to 43 s.", "BoltzTraP2, band interpolation and Boltzmann transport (4 atoms, 4 bands, 707 irreducible k-points): 14 s on 4 vCPUs (AMD EPYC).", "Together these used 15 vCPU-minutes."]}}